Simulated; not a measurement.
{"material": "amorphous SiO₂/largely crystalline HfO₂ with an oxide layer of 75% Sc and 25% Mo", "family": "dipole layers between amorphous silica and largely crystalline hafnia", "design": {"dopant": "Sc", "codopant": "Mo", "share": 25}, "added_cations_1e14_per_cm2": {"Mo": 1.81, "Sc": 5.44}, "method": "Learned potentials made this structure. NEP89 quenched the two films, and PET-MAD relaxed them, and then, with every mass set to 25 u, melted the middle of the stack at 5000 K, held it at 3200 K for 4.5 ps, cooled it to 1400 K in 9 ps and then to 100 K, and relaxed it. r²SCAN at 500 eV (PAW, Γ point, dipole correction) then relaxed it for up to 12 steps, towards 0.12 eV/Å. Atoms tagged 0 stayed where the potentials put them, and those tagged 2 moved as one body. The undoped stacks' and crystalline oxides' values were calculated beforehand in the DFT code, with the same PAW files. A threshold shift is the vacuum step of a blank, which is the same stack with a layer of HfO₂, less this stack's.", "check_against_measurements": "This method missed its check: for six elements, differences between mean shifts were 0.32 V off, where 0.25 was allowed and predicting no change gives 0.44. That supports a large change's direction, and not its size. The other quantities are unchecked. No measured shift was compared for Mo. Measured with Sc alone, in other stacks: −0.05 V for a whole film of its oxide, with fixed charge taken out (Adachi et al., ECS Transactions 11(4), 157, 2007).", "limits": "There is no silicon channel, gate metal or fixed charge, and the layer was put at the interface by hand. The potentials have no explicit long-range electrostatics. PET-MAD's energies favour large dipoles more than r²SCAN's do, so it probably exaggerates differences between layers. The slab's free faces can set its gap. The melt's height is fixed by an assumed volume for each oxide, which the added thickness mostly repeats.", "note": "This is one small glass. Its step scatters from glass to glass by 0.6 to 1.2 V, depending on the layer, so only the mean of many is a prediction. A state's shares are as the DFT code divides it among the atoms, and another division would give other shares.", "zero_of_the_shifts": "The blank only adds HfO₂ to HfO₂, which should shift nothing, yet its vacuum step lies 0.26 ± 0.05 V from that of the stack with no layer, for an unknown cause. So the zero of these shifts is unsure by about that much, and those from the blank were mostly more negative than the measured ones. This layer's mean shift is negative from the blank and positive from the stack with no layer, so the calculation doesn't show which way it moves a threshold.", "threshold_shift_of_all_cells_V": {"mean": -0.052, "standard_error": 0.078, "cells": 125, "mean_from_the_stack_with_no_layer": 0.204}, "r2SCAN": {"vacuum_step_hafnia_less_silica_eV": -2.152, "slab_gap_eV": 1.968, "highest_filled_state_shares": {"O": 0.94, "Si": 0.02, "Hf": 0.0, "Mo": 0.0, "Sc": 0.04}, "lowest_empty_state_shares": {"O": 0.37, "Si": 0.0, "Hf": 0.04, "Mo": 0.58, "Sc": 0.01}, "threshold_shift_V": 0.153, "largest_force_left_eV_per_angstrom": 0.094, "dopants": {"Mo": {"effective_coordination_number": 5.16, "oxygen_bond_angstrom": 1.884, "share_of_its_oxygens_on_Si": 0.0, "share_of_its_oxygens_on_Hf": 1.0}, "Sc": {"effective_coordination_number": 4.93, "oxygen_bond_angstrom": 2.077, "share_of_its_oxygens_on_Si": 0.11, "share_of_its_oxygens_on_Hf": 0.81}}, "Si_O_Si_bridges": 46, "oxygens_on_one_Si": 4, "O_O_bonds": 0}, "HSE06_on_that_structure": {"vacuum_step_hafnia_less_silica_eV": -2.296, "slab_gap_eV": 2.929}, "structure_from_the_learned_potentials": {"cell_angstrom": [10.5, 10.5, 29.0], "elements": "O O O O Si O O Si O O O Si O O Si O O Si O O O O O O O O O O Si O Si O Si O O Si O Si O O O O Si O Si O O Si O O Si Si Si O O Si O O O O O Si Si O Si Si O Si Si Si O O O O O O O O O O O Hf Hf O Hf Hf O O O O O O O O O O O O O Hf O Hf O Hf O O O Hf O O O O Hf O O O O O Hf O Hf O Hf Hf Hf Hf Hf Hf Hf Hf O O O Hf Hf O O Hf O O O Hf O Hf O Mo Sc Sc O O O O O O O O Sc Mo O O Sc Sc O O O O Sc", "tags": "10111101010011110011001101001001100010001001010101010111000000010100100111211111222121211122212122222212121112221111221211211111212212222222111211111111111111111111111", "positions_angstrom": [[0.882, 1.903, 9.939], [8.316, 8.392, 5.49], [5.139, 4.117, 12.149], [2.092, 0.334, 12.032], [3.173, 1.535, 11.692], [10.26, 2.953, 12.186], [6.318, 6.711, 5.311], [5.544, 2.718, 12.956], [1.421, 1.264, 5.565], [6.369, 0.666, 10.281], [6.534, 1.057, 5.99], [5.37, 5.598, 6.003], [4.638, 9.201, 10.391], [4.42, 5.075, 9.624], [8.756, 8.981, 11.536], [2.536, 2.971, 11.957], [9.181, 1.003, 5.631], [1.27, 0.757, 8.862], [7.803, 10.091, 12.28], [8.894, 1.259, 10.703], [0.269, 9.429, 5.766], [5.67, 9.144, 5.798], [8.298, 7.569, 12.21], [3.268, 7.386, 9.207], [2.613, 5.385, 7.606], [6.683, 5.797, 10.878], [7.86, 4.992, 8.167], [8.038, 2.604, 7.348], [5.136, 5.356, 11.077], [3.978, 0.631, 5.766], [2.709, 4.539, 6.222], [9.17, 6.044, 10.259], [3.678, 7.921, 10.698], [3.137, 3.019, 6.519], [5.168, 0.045, 8.063], [8.206, 8.943, 8.39], [1.327, 9.864, 9.674], [0.126, 0.5, 6.148], [1.202, 4.577, 5.629], [2.591, 0.856, 7.935], [4.496, 1.49, 12.659], [9.595, 8.329, 7.811], [6.825, 8.054, 6.072], [4.379, 6.736, 11.573], [2.78, 1.459, 6.434], [3.794, 1.179, 10.195], [8.992, 4.563, 5.828], [8.132, 6.07, 11.532], [10.44, 6.802, 5.837], [6.98, 2.182, 12.362], [10.389, 5.257, 6.31], [1.365, 9.593, 11.28], [3.793, 6.082, 8.446], [10.341, 9.265, 11.748], [9.392, 3.557, 9.749], [7.472, 0.972, 11.421], [3.939, 5.173, 5.334], [8.042, 10.459, 7.824], [7.034, 8.044, 7.701], [0.086, 0.824, 7.761], [4.993, 6.322, 7.403], [9.786, 8.22, 6.196], [7.77, 4.099, 6.817], [8.286, 8.915, 9.982], [9.235, 4.966, 9.036], [4.959, 0.147, 9.692], [6.305, 4.276, 6.159], [5.329, 0.082, 6.44], [10.024, 2.436, 10.702], [7.97, 1.132, 6.712], [10.423, 5.112, 7.944], [2.33, 8.309, 11.501], [8.663, 3.716, 15.985], [4.744, 5.342, 18.05], [5.781, 7.193, 23.635], [9.428, 9.026, 14.647], [2.362, 1.799, 18.219], [10.028, 0.282, 16.376], [4.606, 0.172, 19.94], [2.983, 7.096, 16.324], [8.544, 1.941, 21.873], [1.824, 8.938, 23.261], [4.41, 0.19, 22.162], [7.489, 8.515, 17.104], [9.658, 3.691, 22.162], [6.109, 5.35, 19.522], [5.822, 5.436, 21.679], [9.808, 3.657, 19.994], [1.821, 9.052, 14.618], [4.888, 2.179, 17.886], [8.223, 7.187, 23.687], [2.972, 0.189, 23.686], [3.295, 5.44, 21.874], [0.456, 5.092, 14.63], [0.531, 7.191, 23.633], [2.151, 5.661, 18.541], [5.781, 3.689, 23.637], [0.574, 8.937, 21.676], [2.972, 3.689, 23.689], [1.823, 5.439, 23.261], [8.223, 0.188, 23.685], [7.076, 8.938, 23.262], [7.133, 0.061, 15.776], [1.824, 1.937, 23.261], [5.388, 8.446, 14.741], [0.572, 5.44, 21.675], [7.087, 0.018, 19.22], [0.533, 9.123, 19.615], [4.717, 7.134, 20.026], [3.295, 1.94, 21.873], [8.546, 8.938, 21.872], [8.543, 5.44, 21.871], [8.959, 5.101, 14.652], [1.318, 1.894, 14.584], [2.331, 8.499, 19.055], [1.824, 0.292, 19.89], [8.222, 3.69, 23.689], [5.822, 1.931, 21.679], [3.604, 7.041, 18.29], [0.571, 1.93, 21.677], [0.564, 5.247, 19.62], [4.669, 3.662, 20.057], [7.074, 1.937, 23.263], [3.721, 8.907, 15.639], [7.334, 8.58, 15.095], [8.589, 3.66, 17.989], [3.3, 10.433, 18.345], [8.253, 0.008, 17.496], [4.409, 3.69, 22.165], [6.074, 1.889, 19.469], [2.972, 7.189, 23.687], [5.823, 8.937, 21.679], [1.757, 9.97, 16.987], [9.66, 0.19, 22.16], [7.075, 5.439, 23.263], [3.295, 8.939, 21.872], [0.532, 3.691, 23.631], [4.41, 7.191, 22.162], [5.782, 0.19, 23.635], [0.531, 0.189, 23.633], [7.471, 1.936, 17.658], [8.673, 7.106, 18.075], [9.504, 9.05, 18.365], [9.66, 7.19, 22.16], [7.289, 7.263, 19.553], [0.84, 1.908, 19.587], [5.735, 1.579, 16.068], [1.233, 1.788, 16.421], [1.801, 3.464, 19.902], [9.956, 0.492, 20.027], [8.153, 6.729, 15.393], [8.372, 5.069, 12.768], [10.146, 7.113, 19.906], [4.579, 8.795, 17.742], [4.099, 0.302, 16.24], [2.118, 3.808, 16.653], [3.418, 3.674, 18.322], [0.383, 9.19, 15.687], [0.213, 7.621, 16.522], [10.37, 2.237, 18.069], [1.229, 3.347, 13.365], [6.005, 8.861, 19.599], [7.191, 3.569, 19.615], [5.644, 2.827, 14.564], [7.527, 5.388, 17.968], [10.077, 5.356, 17.826], [1.383, 5.596, 16.395]]}, "structure_after_r2SCAN": {"cell_angstrom": [10.5, 10.5, 29.0], "elements": "O O O O Si O O Si O O O Si O O Si O O Si O O O O O O O O O O Si O Si O Si O O Si O Si O O O O Si O Si O O Si O O Si Si Si O O Si O O O O O Si Si O Si Si O Si Si Si O O O O O O O O O O O Hf Hf O Hf Hf O O O O O O O O O O O O O Hf O Hf O Hf O O O Hf O O O O Hf O O O O O Hf O Hf O Hf Hf Hf Hf Hf Hf Hf Hf O O O Hf Hf O O Hf O O O Hf O Hf O Mo Sc Sc O O O O O O O O Sc Mo O O Sc Sc O O O O Sc", "tags": "10111101010011110011001101001001100010001001010101010111000000010100100111211111222121211122212122222212121112221111221211211111212212222222111211111111111111111111111", "positions_angstrom": [[0.888, 1.914, 9.918], [8.316, 8.392, 5.49], [5.246, 4.195, 12.032], [2.172, 0.428, 11.94], [3.253, 1.629, 11.599], [10.338, 3.091, 12.115], [6.318, 6.711, 5.311], [5.619, 2.831, 12.847], [1.421, 1.264, 5.565], [6.456, 0.602, 10.278], [6.534, 1.057, 5.99], [5.37, 5.598, 6.003], [4.673, 9.21, 10.387], [4.45, 5.098, 9.601], [8.847, 9.024, 11.504], [2.663, 3.105, 11.664], [9.181, 1.003, 5.631], [1.27, 0.757, 8.862], [7.868, 10.089, 12.318], [8.975, 1.242, 10.758], [0.269, 9.429, 5.766], [5.67, 9.144, 5.798], [8.402, 7.621, 12.224], [3.273, 7.396, 9.2], [2.613, 5.385, 7.606], [6.695, 5.994, 10.814], [7.86, 4.992, 8.167], [8.038, 2.604, 7.348], [5.18, 5.446, 11.01], [3.978, 0.631, 5.766], [2.709, 4.539, 6.222], [9.209, 6.07, 10.238], [3.694, 7.95, 10.671], [3.137, 3.019, 6.519], [5.168, 0.045, 8.063], [8.206, 8.943, 8.39], [1.371, 9.863, 9.65], [0.126, 0.5, 6.148], [1.202, 4.577, 5.629], [2.591, 0.856, 7.935], [4.529, 1.623, 12.637], [9.595, 8.329, 7.811], [6.825, 8.054, 6.072], [4.369, 6.763, 11.56], [2.78, 1.459, 6.434], [3.911, 1.218, 10.152], [8.992, 4.563, 5.828], [8.149, 6.148, 11.478], [10.44, 6.802, 5.837], [7.03, 2.205, 12.298], [10.389, 5.257, 6.31], [1.44, 9.657, 11.255], [3.793, 6.082, 8.446], [10.412, 9.334, 11.711], [9.344, 3.545, 9.732], [7.53, 0.968, 11.415], [3.939, 5.173, 5.334], [8.042, 10.459, 7.824], [7.034, 8.044, 7.701], [0.086, 0.824, 7.761], [4.993, 6.322, 7.403], [9.786, 8.22, 6.196], [7.77, 4.099, 6.817], [8.308, 8.926, 9.989], [9.235, 4.966, 9.036], [5.024, 0.141, 9.678], [6.305, 4.276, 6.159], [5.329, 0.082, 6.44], [10.052, 2.47, 10.683], [7.97, 1.132, 6.712], [10.423, 5.112, 7.944], [2.37, 8.358, 11.502], [9.024, 3.813, 15.631], [5.071, 5.535, 17.614], [6.124, 7.386, 23.186], [9.747, 9.153, 14.332], [2.677, 1.987, 17.848], [10.328, 0.514, 15.927], [4.936, 0.368, 19.523], [3.34, 7.273, 15.904], [8.886, 2.134, 21.423], [2.166, 9.131, 22.812], [4.753, 0.383, 21.713], [7.713, 8.805, 16.686], [10.0, 3.884, 21.713], [6.442, 5.547, 19.078], [6.165, 5.629, 21.23], [10.133, 3.866, 19.558], [2.133, 9.267, 14.284], [5.176, 2.344, 17.517], [8.566, 7.38, 23.238], [3.314, 0.382, 23.236], [3.637, 5.633, 21.424], [0.709, 5.312, 14.265], [0.873, 7.384, 23.184], [2.476, 5.873, 18.125], [6.124, 3.882, 23.188], [0.916, 9.13, 21.227], [3.314, 3.882, 23.24], [2.166, 5.632, 22.812], [8.565, 0.382, 23.236], [7.418, 9.131, 22.813], [7.465, 0.283, 15.325], [2.166, 2.13, 22.812], [5.698, 8.646, 14.305], [0.914, 5.633, 21.226], [7.422, 0.209, 18.812], [0.841, 9.29, 19.148], [5.057, 7.32, 19.591], [3.637, 2.134, 21.424], [8.888, 9.132, 21.423], [8.886, 5.633, 21.422], [9.229, 5.285, 14.433], [1.676, 2.101, 14.217], [2.671, 8.684, 18.646], [2.151, 0.469, 19.505], [8.565, 3.884, 23.24], [6.164, 2.124, 21.23], [3.935, 7.231, 17.872], [0.914, 2.123, 21.228], [0.862, 5.47, 19.165], [4.987, 3.868, 19.626], [7.417, 2.13, 22.814], [4.054, 9.078, 15.239], [7.642, 8.848, 14.648], [8.922, 3.808, 17.646], [3.63, 10.606, 17.956], [8.588, 0.206, 17.074], [4.751, 3.883, 21.716], [6.401, 2.066, 19.064], [3.314, 7.382, 23.238], [6.165, 9.13, 21.23], [1.999, 10.172, 16.684], [10.003, 0.383, 21.711], [7.417, 5.632, 22.814], [3.637, 9.132, 21.423], [0.874, 3.884, 23.182], [4.752, 7.384, 21.713], [6.124, 0.383, 23.186], [0.873, 0.382, 23.184], [7.769, 2.116, 17.273], [8.933, 7.286, 17.43], [9.819, 9.208, 17.862], [10.003, 7.383, 21.711], [7.601, 7.44, 19.016], [1.21, 2.085, 19.182], [6.022, 1.726, 15.763], [1.548, 1.963, 16.038], [2.105, 3.688, 19.468], [10.285, 0.649, 19.576], [8.518, 6.946, 15.286], [8.348, 5.119, 12.687], [10.5, 7.326, 19.487], [4.908, 8.986, 17.327], [4.355, 0.473, 15.884], [2.423, 3.996, 16.264], [3.729, 3.878, 17.912], [0.707, 9.379, 15.364], [0.599, 7.777, 16.163], [10.698, 2.388, 17.685], [1.426, 3.592, 13.083], [6.365, 9.03, 19.125], [7.511, 3.748, 19.234], [5.773, 3.083, 14.422], [7.858, 5.513, 17.549], [10.405, 5.523, 17.357], [1.721, 5.801, 15.993]]}, "run_times": ["melt and quench of 2 cells with the learned potential PET-MAD, 64 runs (167 atoms): 2,486 to 5,265 s each on 4 vCPUs (AMD EPYC, Intel Xeon).", "r²SCAN relaxation, 127 runs (167 atoms): 100 to 968 s each on 16 vCPUs (AMD EPYC, Intel Xeon).", "HSE06 single point, 4 runs (167 atoms): 435 to 449 s each on 16 vCPUs (AMD EPYC)."]}